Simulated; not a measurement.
{"formula": "VCl5", "space_group": "P-1", "property": "Bader charges", "method": {"name": "r²SCAN+rVV10, with Bader's analysis of the density", "program": "our DFT code", "known_error": "In our tests on over 100 crystals, our DFT code's and VASP's mean charges of an element differed by 0.01 e in the median, and by about 0.3 e at most, in perchlorates, where our DFT code's match a calculation with all the electrons."}, "notes": ["Sites are numbered by element in the order of the structure's list, and are given only where an element's atoms differ by 0.05 e or more.", "A Bader charge is not an oxidation state: in a salt it's usually smaller, and in an alloy it also counts how the atoms share the space.", "Our own script averages the atoms' charges, and gives any maximum of the density on a bond between two like atoms of a non-metal or metalloid to those atoms."], "caution": "The crystal's structure or ground state is in some doubt; see the notes after the results.", "values": {"mean_charges_e": {"V": 1.97, "Cl": -0.39}, "charges_of_unlike_sites_e": {"Cl1": -0.35, "Cl2": -0.37, "Cl3": -0.51, "Cl4": -0.39, "Cl5": -0.35}, "mean_basin_volumes_Å3": {"V": 7.8, "Cl": 26.6}}, "structure": {"cell": {"a": 5.955, "b": 6.464, "c": 8.776, "alpha": 108.9, "beta": 90.97, "gamma": 116.07}, "sites": [["V", "2i", 0.1074, 0.2239, 0.224], ["Cl", "2i", 0.0738, 0.8161, 0.5698], ["Cl", "2i", 0.1192, 0.6221, 0.8503], ["Cl", "2i", 0.2409, 0.1839, 0.956], ["Cl", "2i", 0.3043, 0.0117, 0.2485], ["Cl", "2i", 0.4436, 0.5756, 0.3306]], "relaxed_in": "r²SCAN+rVV10", "starting_structure": "a calculated one from the Materials Project"}, "ground_state": {"method": "r²SCAN+rVV10", "program": "our DFT code", "energy_above_hull_meV_per_atom": 0, "magnetic_order": "none"}, "notes_on_the_results": {"notes": ["The remaining notes are on the crystal's structure and ground state.", "In our tests on crystals of molecules, so narrow a gap in r²SCAN+rVV10 was typically 25 to 40% narrower than HSE06's."]}, "run_times": {"this_property": ["Our DFT code, r²SCAN+rVV10 single point with Bader charges (12 atoms, 160 k-points): 12 s on 16 vCPUs (AMD EPYC)."]}}